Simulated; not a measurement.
{"formula": "Y2Si2O7", "space_group": "C2/m", "property": "lattice thermal conductivity", "of": {"temperature_K": 300}, "method": {"name": "the phonons' Boltzmann equation with three-phonon, four-phonon and isotope scattering, and wave-like tunnelling between branches, on forces from r²SCAN", "program": "The DFT code, phono3py 4.13 and FourPhonon 1.3, with our own scripts for the force constants", "known_error": "In our test of r²SCAN near 300 K on 44 crystals that are bonded in three dimensions, it lay typically 13% above single crystals' measured values and 50% above polycrystals', and one in ten was off by a factor of 2."}, "notes": ["The conductivity is a mean over directions, for the perfect lattice as it is at 0 K, whether or not that survives to this temperature.", "The force constants were fitted to the forces in 128 randomly displaced supercells, with Born charges found by perturbation theory with r²SCAN.", "The strongest bonds set the cubic forces' share, which says little of a loosely held atom.", "The carriers' medians are weighted by the heat that each mode carries, and that of the free path needn't be the product of the other two. These medians follow whichever modes still carry the heat, so more scattering can raise them.", "Branches are counted from the lowest at each wavevector.", "The phonons' mesh has 770 wavevectors, and a listed mode's share of the heat is that of all its equivalent wavevectors together. The modes nearest Γ also stand for the longer waves that the mesh misses, so their shares, and those of the lowest frequencies, depend on the mesh.", "Tunnelling between branches is in the conductivity, and is left out of the shares of the heat and of the medians. Tunnelling isn't calculated again for any figure in grains, with one isotope or without four-phonon scattering.", "The grains' walls are taken to scatter every phonon.", "Wavevectors q are in the reciprocal axes of the conventional cell.", "The remaining notes are on the crystal's structure and ground state.", "The gap in r²SCAN is typically 20 to 30% too narrow, by our tests."], "structure": {"cell": {"a": 6.884, "b": 8.992, "c": 4.733, "beta": 101.81}, "sites": [["Y", "4g", 0, 0.3066, 0], ["Si", "4i", 0.2178, 0, 0.4127], ["O", "2c", 0, 0, 0.5], ["O", "4i", 0.3798, 0, 0.7143], ["O", "8j", 0.2357, 0.1489, 0.2224]], "relaxed_in": "r²SCAN", "starting_structure": "a measured one from the Crystallography Open Database"}, "values": {"conductivity_W_per_m_K": 8.5, "conductivity_by_axis_W_per_m_K": {"a": 11, "b": 6.4, "c": 8.3}, "isotopically_pure_conductivity_W_per_m_K": 8.5, "conductivity_in_100_nm_grains_W_per_m_K": 5.5, "lattice_thermal_diffusivity_mm2_per_s": 3.9, "isochoric_heat_capacity_MJ_per_m3_K": 2.18, "heat_carriers": {"median_free_path_nm": 39, "median_speed_km_per_s": 3.6, "median_lifetime_ps": 9.3, "percent_of_heat_capacity_that_carries_half_the_heat": 0.9}, "frequency_below_which_heat_is_carried_cm-1": {"50%": 75, "90%": 223}, "percent_of_heat_by_frequency_cm-1": {"0 to 50": 32, "50 to 100": 34, "100 to 150": 15, "150 to 200": 7, "200 to 250": 3, "250 to 300": 1, "300 to 350": 2, "350 to 400": 1, "over 400": 4}, "percent_of_heat_by_branch": {"1": 27, "2": 28, "3": 19, "4": 5, "5": 3, "6": 2, "7 to 33": 16}, "modes_that_carry_the_most_heat": [{"branch": 3, "at": "q = (0, 0, 1/11)", "equivalent_wavevectors": 2, "frequency_cm-1": 46, "speed_km_per_s": 7.1, "lifetime_ps": 46, "percent_of_heat": 3.4}, {"branch": 1, "at": "q = (0, 1/5, 1/11)", "equivalent_wavevectors": 4, "frequency_cm-1": 30, "speed_km_per_s": 3.4, "lifetime_ps": 88, "percent_of_heat": 2.9}, {"branch": 1, "at": "q = (1/7, 0, 0)", "equivalent_wavevectors": 2, "frequency_cm-1": 29, "speed_km_per_s": 4.4, "lifetime_ps": 76, "percent_of_heat": 2.5}, {"branch": 2, "at": "q = (1/7, 0, −1/11)", "equivalent_wavevectors": 2, "frequency_cm-1": 33, "speed_km_per_s": 3.8, "lifetime_ps": 100, "percent_of_heat": 2.4}, {"branch": 3, "at": "q = (1/7, 0, 0)", "equivalent_wavevectors": 2, "frequency_cm-1": 60, "speed_km_per_s": 8.5, "lifetime_ps": 19, "percent_of_heat": 2.3}, {"branch": 2, "at": "q = (0, 1/5, 1/11)", "equivalent_wavevectors": 4, "frequency_cm-1": 38, "speed_km_per_s": 5.1, "lifetime_ps": 27, "percent_of_heat": 2.0}, {"branch": 1, "at": "q = (1/7, 1/5, −1/11)", "equivalent_wavevectors": 4, "frequency_cm-1": 46, "speed_km_per_s": 5.0, "lifetime_ps": 29, "percent_of_heat": 2.0}, {"branch": 2, "at": "q = (0, 0, 1/11)", "equivalent_wavevectors": 2, "frequency_cm-1": 29, "speed_km_per_s": 5.1, "lifetime_ps": 49, "percent_of_heat": 1.9}], "heat_capacity_weighted_anharmonic_linewidth_percent_of_frequency": 1.7, "cubic_forces_at_classical_thermal_displacements_percent_of_harmonic": 13, "four_phonon_percent_of_heat_carrying_phonons_scattering": 14, "tunnelling_percent_of_conductivity": 3}, "measured": ["The measured thermal conductivity of the lattice is 6.3 W/(m K), at room temperature, by steady-state thermoreflectance, on a polycrystal (Toher et al., arXiv:2303.02540, 2023).", "Defects scatter too, so a real sample's value tends to lie below a perfect crystal's.", "Measured: thermal conductivity 5.4 W/(m K) (295 K).", "Measured: thermal conductivity 6.5 W/(m K) (polycrystal, 295 K, TDTR on single grains).", "Measured: thermal conductivity 6.3 W/(m K) (polycrystal, 295 K, steady-state thermoreflectance)."], "ground_state": {"method": "r²SCAN", "program": "dft", "energy_above_hull_meV_per_atom": 0, "magnetic_order": "none"}, "notes_on_the_results": {"notes": ["The conductivity would be 21% higher without four-phonon scattering, and unchanged in the relaxation-time approximation.", "Our own correction for the longest sound waves, which phono3py's mesh samples poorly, gives 14% of the conductivity.", "A separate calculation of its harmonic spectrum, by frozen waves, found no imaginary mode at its own wavevectors."]}, "run_times": {"this_property": ["Drawing of randomly displaced supercells: 1 s on 4 vCPUs (AMD EPYC).", "r²SCAN single point, 86 runs: from 8 s (33 atoms, 2×2×2 k-mesh) to 29 s (55 atoms, 6 k-points) on 4 vCPUs, summing to 20 min.", "r²SCAN single point, 46 runs: from 6 s (44 atoms, 12 k-points) to 24 s (55 atoms, 12 k-points) on 16 vCPUs, summing to 8.2 min.", "r²SCAN DFPT permittivity and Born charges with their ground state (11 atoms, 75 k-points): 53 s on 16 vCPUs (Intel Xeon).", "phono3py and FourPhonon, phonon Boltzmann transport with three-phonon scattering and randomly sampled four-phonon processes, after a fit of force constants to given forces (11 atoms, 770 three-phonon q-points): 7.0 min on 16 vCPUs (AMD EPYC).", "Together these used 5.6 vCPU-hours."]}}